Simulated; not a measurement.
{"formula": "Si", "space_group": "Fd-3m", "property": "point defect", "of": {"defect": "interstitial Li"}, "method": {"name": "HSE06 supercell at one k-point, with the atoms relaxed from where r²SCAN left them after a search in PBEsol, and corrected for its size, with r²SCAN's changes of energy in a larger supercell of 128 atoms", "program": "VASP 6.6.1, with our DFT code for the band gap and the permittivities, and pydefect 0.10.1 for the correction", "known_error": "This sort of defect wasn't checked systematically, but donors' levels deeper than 0.1 eV were 0.3 eV from measured ones on average, and anion vacancies' 0.5 eV; those tests had no larger supercell and no relaxation in the hybrid."}, "notes": ["Charges from +1 to −1 were calculated, in a supercell of 54 atoms whose images lie 11.5 Å apart. There, at one mean-value k-point, away from Γ, VASP relaxed five defect structures with PBEsol, and then, with r²SCAN, the best at each charge that the defect held. A relaxation stops, often at its first step in the second functional, once it is predicted to gain under 4 meV more in the first or 8 meV in the second, and that gain is counted. One that runs out of steps may have up to 50 meV left. The size correction (after Kumagai and Oba) uses a static permittivity of 11.7.", "Only the nearest neighbours are listed, so longer bonds may be left out.", "A shallow level's depth isn't the hybrid's own, since the model takes its mass and permittivity from the study in r²SCAN."], "caution": "Some of these results are doubtful; see the notes after them.", "structure": {"origin_choice": 2, "cell": {"a": 5.444}, "sites": [["Si", "8a", 0.125, 0.125, 0.125]], "relaxed_in": "r²SCAN", "starting_structure": "a measured one from the Crystallography Open Database"}, "values": {"host_band_gap_eV": 1.15, "stable_charges": [1, 0], "transition_levels": [{"charges": "+1/0", "above_valence_band_eV": 1.12, "below_conduction_band_eV": 0.03, "kind": "shallow donor"}]}, "measured": ["Measured on Si (Fd-3m): defect level below the conduction band 0.03 eV (single crystal, for Li, donor, interstitial).", "Measured on Si (Fd-3m): defect level below the conduction band 0.034 eV (for Li, donor, interstitial).", "Measured on Si (Fd-3m): defect level below the conduction band 0.03 eV (for Li, interstitial donor).", "Measured on Si (Fd-3m): defect level below the conduction band 0.029 eV (for Li, donor, interstitial, ion-implanted, annealed 410 C)."], "ground_state": {"method": "r²SCAN", "program": "our DFT code", "energy_above_hull_meV_per_atom": 0, "magnetic_order": "none"}, "notes_on_the_results": {"notes": ["VASP then relaxed the perfect cell and two of the defect's structures in HSE06, on the same lattice. The perfect cell's atoms hardly moved. The valence-band top is the perfect cell's highest level, moved by r²SCAN's step from its k-point to the true top, and the gap of 1.1 eV is HSE06's by our DFT code.", "With r²SCAN, VASP also relaxed the states that are stable or nearly so in a larger supercell, of 128 atoms whose images lie 15.4 Å apart, and corrected them likewise. That changed their energies by −0.01 eV at +1. HSE06 wasn't run in that cell, and its energies at those charges are given the same changes.", "As the Fermi level rises through the gap, the defect's charge goes from +1 to 0. (+1/0) is shallow: no deeper state of its electron was found, and a hydrogen-like model with a calculated band mass of 0.28 free-electron masses binds it by roughly 0.028 eV. No negative state was found to be stable in the gap.", "Counting from the valence-band top, the study from r²SCAN's energies, in the same gap, has (+1/0) shallow, about 0.028 eV from the conduction-band bottom by a hydrogen-like model.", "At a charge of +1, it has 10 Si at 2.42 to 2.75 Å.", "In HSE06 some of the charge is in a band at a charge of 0, so that state is left out.", "The defect's own relaxation in HSE06 gained 0.00 eV at +1.", "These further numbers aren't settled. A state at a charge of 0 isn't counted, since some of the charge is in a band. If it is counted, then by HSE06's own states, at +1 and 0, (+1/0) lies 0.19 eV inside the conduction band. The energy of so spread an electron depends on the cell. At its one k-point, the perfect crystal's lowest empty level lies 0.52 eV above the conduction-band bottom, and the electron gains up to 0.12 eV by exchange with itself.", "The remaining notes are on the crystal's structure and ground state.", "At its size, the gap in r²SCAN is typically 20 to 40% too narrow, by our tests, and can be under half the real one."]}, "run_times": {"this_property": ["Our DFT code, r²SCAN single point (2 atoms, 6×6×6 k-mesh): 5 s on 4 vCPUs (Intel Xeon).", "Our DFT code, HSE06 single point with band energies (2 atoms, 7×7×7 k-mesh, bands at 3 k-points): 4 s on 16 vCPUs (Intel Xeon).", "Our DFT code, r²SCAN single point with band energies (2 atoms, 432 k-points, bands at 4 k-points): 5 s on 4 vCPUs (Intel Xeon).", "Our DFT code, r²SCAN DFPT Γ-point phonons, permittivity and Born charges with their ground state (2 atoms, 7×7×7 k-mesh, 12×12×12 k-mesh for the density and further k-points of its own for the field's response): 14 s on 4 vCPUs (Intel Xeon).", "pydefect, finite-size charge corrections, 7 runs: 2 to 3 s each on 4 vCPUs (AMD EPYC), summing to 17 s.", "Its runs, timed or not, include those on the perfect crystal, and the semilocal search for the defect's structures."]}}